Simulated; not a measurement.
{"formula": "Cu3Te2S2", "space_group": "C2/m", "property": "relaxed structure and formation energy", "method": {"name": "r²SCAN", "program": "dft", "known_error": "On compounds other than oxides and halides in our tests, it missed measured formation enthalpies by 0.06 eV per atom and volumes by 1.6% on average. Its competing phases and elements may have used any of our builds. Put on one zero, their energies agreed within 0.13 meV per atom in nine of ten, but about one magnetic run in fifty ended in another state."}, "notes": ["A learned potential took the relaxation's first steps, and DFT finished it. No distortion of lower symmetry was looked for, except any that an order of spins or orbitals brings, so the crystal may be unstable against one.", "The values with spin–orbit coupling rest on a further run, with no atom moved. All the others leave it out.", "The hull is built from a list of measured and predicted phases of these elements, in the same method. Most of those were relaxed by a learned potential and then loosely by DFT, which in a few left the potential's cell as it was.", "In our tests the cohesive energies of 22 transition metals missed by 0.4 eV per atom on average, and a compound carries its elements' errors in proportion.", "The states at the Fermi level are averaged over about 0.1 eV.", "A label such as Cu1 counts that element's sites, in the structure's order.", "The formation energy is relative to fcc Cu, trigonal Te and orthorhombic S₈.", "Our list of phases has no other structure of this formula, so none was compared."], "values": {"formation_energy_eV_per_atom": -0.131, "energy_above_hull_meV_per_atom": 62, "cohesive_energy_eV_per_atom": 3.29, "band_gap_eV": 0.0, "states_at_fermi_level_per_eV_per_atom": 0.5, "unenhanced_sommerfeld_coefficient_mJ_per_K2_per_mol_of_atoms": 1.18, "density_g_per_cm3": 5.91, "volume_Å3_per_atom": 20.45, "magnetic_order": "none", "formation_energy_with_spin_orbit_eV_per_atom": -0.131, "band_gap_with_spin_orbit_eV": 0.0, "states_at_fermi_level_with_spin_orbit_per_eV_per_atom": 0.5, "dimensions_of_bonding": 3, "is_polar": false, "nearest_neighbours_Å": {"Cu–S": 2.18, "Cu–Te": 2.62}, "neighbours": {"Cu1": "2 S at 2.18 Å (180° apart) and 4 Te at 2.95 Å [CuS₂Te₄ octahedron, uneven bonds, angles 81 to 99°]", "Cu2": "3 S (2 at 2.26 and 1 at 2.34 Å), 1 Te at 2.62 Å and 2 Cu at 2.79 Å [CuS₃Te tetrahedron, angles 104 to 118°]", "Te": "3 Cu (1 at 2.62 and 2 at 2.95 Å) and 2 Te at 2.90 Å", "S": "4 Cu (1 at 2.18, 2 at 2.26 and 1 at 2.34 Å)"}, "lowest_mixture_of_other_formulas": [{"formula": "CuS", "space_group": "R-3m", "share_of_atoms": 0.571, "formation_energy_eV_per_atom": -0.293, "structure_is_from": "our own calculations"}, {"formula": "CuTe", "space_group": "C2/m", "share_of_atoms": 0.286, "formation_energy_eV_per_atom": -0.091, "structure_is_from": "our own calculations"}, {"formula": "Te", "share_of_atoms": 0.143}], "energy_above_that_mixture_meV_per_atom": 62}, "structure": {"cell": {"a": 11.915, "b": 3.877, "c": 6.891, "beta": 115.89}, "sites": [["Cu", "2a", 0, 0, 0], ["Cu", "4i", 0.3236, 0, 0.4659], ["Te", "4i", 0.3485, 0, 0.1071], ["S", "4i", 0.1072, 0, 0.3506]], "relaxed_in": "r²SCAN", "before_relaxation": {"source": "a calculated one from the Alexandria database", "space_group": "C2/m", "cell": {"a": 11.915, "b": 3.901, "c": 6.989, "beta": 116.41}, "sites": [["Cu", "2a", 0, 0, 0], ["Cu", "4i", 0.324, 0, 0.4653], ["Te", "4i", 0.3497, 0, 0.1089], ["S", "4i", 0.1056, 0, 0.3506]]}}, "notes_on_the_results": {"notes": ["Through its 4 Te and 2 S, Cu1 shares edges with 2 Cu, and corners with 10 Cu (Cu–S/Te–Cu 114 to 125°). Through its 1 Te and 3 S, Cu2 shares edges with 2 Cu, and corners with 7 Cu (Cu–S/Te–Cu 114 to 125°).", "The CuS in the mixture lies 8 meV per atom below a measured form, which is in space group P6_3/mmc (COD 9009723).", "The CuTe in the mixture lies 12 meV per atom below a measured form, which is in space group Pmmn (COD 1526237).", "The relaxed crystal is itself among the listed phases, one from Alexandria.", "No lower state came from starting with parallel or opposed spins."]}, "run_times": {"relaxation_and_ground_state": ["The learned potential PET-MAD, first guess at the structure, which DFT may not use (7 atoms): 10 s on 4 vCPUs (AMD EPYC).", "r²SCAN single point, 9 runs (7 atoms): from 10 s (240 k-points, light settings) to 19 s (225 k-points, spin-polarised, light settings) on 4 vCPUs, summing to 2.1 min.", "r²SCAN single point, 4 runs: from 8 s (14 atoms, 135 k-points, spin-polarised, light settings) to 11 s (14 atoms, 120 k-points, spin-polarised, light settings) on 16 vCPUs (AMD EPYC), summing to 39 s.", "r²SCAN relaxation, 2 runs (7 atoms): 14 s (288 k-points, 7 steps) and 17 s (756 k-points, 5 steps) on 16 vCPUs (AMD EPYC).", "r²SCAN single point with band energies (7 atoms, 300 k-points, bands at 432 k-points): 9 s on 16 vCPUs (AMD EPYC).", "r²SCAN single point with density of states (7 atoms, 144 k-points, 1,152-point k-mesh for the density of states): 9 s on 16 vCPUs (AMD EPYC).", "r²SCAN+SOC single point with density of states (7 atoms, 144 k-points, 1,152-point k-mesh for the density of states): 29 s on 16 vCPUs (AMD EPYC).", "Together these used 40 vCPU-minutes."]}}